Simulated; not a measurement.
{"formula": "Nb3Cr3C", "space_group": "Fd-3m", "property": "phonon spectrum", "method": {"name": "harmonic phonons by finite displacements in r²SCAN", "program": "The DFT code for the forces and phonopy 4.13 for the interpolation, with our own scripts for the force constants and sums", "known_error": "In our tests on crystals that r²SCAN makes metals without moments, the entropy at 298 K was typically 2% from the measured one and at worst 13% too low (13 crystals), the highest optical frequency at Γ, without any longitudinal shift, typically 4% and at worst 14% (14), and the zone's boundary wasn't tested."}, "notes": ["The force constants are from frozen waves at 3 distinct wavevectors, on a superlattice that is at least 16 Å across.", "The electrons are smeared by 0.15 eV, which weakens any anomaly that comes from the Fermi surface.", "The sums over the modes are given whether or not the crystal survives to each temperature, and leave out anharmonicity, thermal expansion and the electrons' part.", "The k-points can move a metal's low modes far: in our tests a denser mesh raised one by half in one metal, and made a large imaginary one real in another.", "An instability that the Fermi surface causes between the calculated wavevectors could be missed, as could a weak one to a uniform strain.", "The Debye temperature is that of a Debye spectrum with the same mean frequency, and can lie far from the usual one, which rests on the sound waves.", "The dispersion's lines are in the reciprocal axes of the conventional cell, and run from Γ up to the wave that doubles the primitive cell. A point with * is interpolated, which is least sure for the lowest branches, and can make a real mode imaginary.", "The remaining notes are on the crystal's structure and ground state.", "r²SCAN puts the magnetic metals Cr, Fe and Co too low in energy beside many of their compounds, so one that has been made can seem unstable, most of all where that element is among its competing phases."], "caution": "Some of these results are doubtful; see the notes after them.", "structure": {"origin_choice": 2, "cell": {"a": 11.498}, "sites": [["Nb", "48f", 0.4326, 0.125, 0.125], ["Cr", "16c", 0, 0, 0], ["Cr", "32e", 0.2034, 0.2034, 0.2034], ["C", "16d", 0.5, 0.5, 0.5]], "relaxed_in": "r²SCAN", "starting_structure": "a calculated one from the Materials Project"}, "values": {"has_imaginary_modes": false, "highest_frequency_cm-1": 677, "optical_frequencies_at_gamma_cm-1": [133, 133, 144, 144, 144, 150, 150, 151, 151, 151, 159, 159, 159, 159, 159, 159, 161, 161, 161, 177, 177, 177, 189, 189, 189, 191, 195, 195, 195, 199, 199, 199, 216, 218, 218, 218, 220, 225, 225, 225, 228, 228, 229, 229, 229, 238, 238, 238, 239, 239, 268, 268, 268, 279, 279, 279, 283, 283, 283, 286, 286, 295, 295, 295, 305, 305, 305, 333, 354, 596, 596, 596, 600, 600, 600, 623, 656, 656, 656, 677, 677], "frequencies_at_zone_boundary_cm-1": {"L": [91, 91, 99, 99, 131, 131, 132, 137, 137, 145, 150, 150, 159, 162, 163, 163, 167, 167, 170, 170, 171, 174, 174, 179, 182, 182, 186, 186, 187, 197, 200, 200, 207, 207, 210, 210, 210, 218, 219, 219, 220, 220, 225, 229, 229, 231, 231, 235, 236, 236, 238, 239, 239, 271, 271, 272, 274, 274, 281, 283, 283, 287, 287, 290, 290, 293, 298, 298, 307, 307, 338, 350, 596, 599, 599, 612, 619, 627, 627, 642, 642, 661, 669, 669], "X": [91, 91, 104, 104, 133, 133, 138, 138, 140, 140, 147, 147, 154, 154, 160, 160, 164, 164, 174, 174, 175, 175, 177, 177, 185, 185, 187, 187, 197, 197, 199, 199, 200, 200, 207, 207, 217, 217, 221, 221, 222, 222, 225, 225, 227, 227, 235, 235, 238, 238, 239, 239, 257, 257, 273, 273, 275, 275, 276, 276, 288, 288, 289, 289, 291, 291, 298, 298, 310, 310, 343, 343, 599, 599, 617, 617, 618, 618, 641, 641, 642, 642, 668, 668]}, "dispersion_cm-1": {"(ζ, 0, 0)": {"ζ = 0": [0, 0, 0, 133, 133, 144, 144, 144, 151, 151, 151, 151, 151, 159, 159, 159, 159, 159, 159, 161, 161, 161, 177, 177, 177, 189, 189, 189, 191, 195, 195, 195, 199, 199, 199, 216, 218, 218, 218, 220, 225, 225, 225, 228, 228, 229, 229, 229, 238, 238, 238, 239, 239, 268, 268, 268, 279, 279, 279, 283, 283, 283, 286, 286, 295, 295, 295, 305, 305, 305, 333, 354, 596, 596, 596, 600, 600, 600, 623, 656, 656, 656, 677, 677], "ζ = 1/2*": [57, 57, 103, 123, 123, 131, 131, 141, 144, 148, 148, 150, 154, 154, 158, 159, 163, 166, 166, 169, 169, 172, 172, 174, 184, 188, 188, 191, 192, 196, 196, 198, 200, 207, 207, 214, 217, 217, 219, 219, 223, 224, 224, 227, 227, 229, 231, 233, 233, 239, 239, 239, 239, 271, 272, 272, 275, 275, 279, 282, 283, 288, 288, 288, 293, 295, 296, 296, 307, 307, 336, 351, 599, 599, 605, 605, 607, 610, 622, 651, 651, 660, 667, 674], "ζ = 1": [91, 91, 104, 104, 133, 133, 138, 138, 140, 140, 147, 147, 154, 154, 160, 160, 164, 164, 174, 174, 175, 175, 177, 177, 185, 185, 187, 187, 197, 197, 199, 199, 200, 200, 207, 207, 217, 217, 221, 221, 222, 222, 225, 225, 227, 227, 235, 235, 238, 238, 239, 239, 257, 257, 273, 273, 275, 275, 276, 276, 288, 288, 289, 289, 291, 291, 298, 298, 310, 310, 343, 343, 599, 599, 617, 617, 618, 618, 641, 641, 642, 642, 668, 668]}, "(ζ, ζ, 0)": {"ζ = 0": [0, 0, 0, 133, 133, 144, 144, 144, 151, 151, 151, 151, 151, 159, 159, 159, 159, 159, 159, 161, 161, 161, 177, 177, 177, 189, 189, 189, 191, 195, 195, 195, 199, 199, 199, 216, 218, 218, 218, 220, 225, 225, 225, 228, 228, 229, 229, 229, 238, 238, 238, 239, 239, 268, 268, 268, 279, 279, 279, 283, 283, 283, 286, 286, 295, 295, 295, 305, 305, 305, 333, 354, 596, 596, 596, 600, 600, 600, 623, 656, 656, 656, 677, 677], "ζ = 1/2*": [77, 81, 113, 120, 120, 125, 132, 136, 138, 144, 152, 154, 155, 155, 156, 160, 163, 165, 173, 173, 173, 176, 177, 178, 179, 186, 188, 190, 193, 196, 196, 201, 203, 206, 208, 210, 213, 216, 217, 218, 222, 223, 225, 229, 229, 230, 230, 234, 234, 234, 239, 241, 243, 272, 272, 272, 273, 275, 279, 283, 283, 286, 288, 290, 291, 296, 296, 297, 307, 308, 339, 350, 598, 602, 606, 608, 611, 620, 627, 642, 650, 661, 668, 669], "ζ = 1": [91, 91, 104, 104, 133, 133, 138, 138, 140, 140, 147, 147, 154, 154, 160, 160, 164, 164, 174, 174, 175, 175, 177, 177, 185, 185, 187, 187, 197, 197, 199, 199, 200, 200, 207, 207, 217, 217, 221, 221, 222, 222, 225, 225, 227, 227, 235, 235, 238, 238, 239, 239, 257, 257, 273, 273, 275, 275, 276, 276, 288, 288, 289, 289, 291, 291, 298, 298, 310, 310, 343, 343, 599, 599, 617, 617, 618, 618, 641, 641, 642, 642, 668, 668]}, "(ζ, ζ, ζ)": {"ζ = 0": [0, 0, 0, 133, 133, 144, 144, 144, 151, 151, 151, 151, 151, 159, 159, 159, 159, 159, 159, 161, 161, 161, 177, 177, 177, 189, 189, 189, 191, 195, 195, 195, 199, 199, 199, 216, 218, 218, 218, 220, 225, 225, 225, 228, 228, 229, 229, 229, 238, 238, 238, 239, 239, 268, 268, 268, 279, 279, 279, 283, 283, 283, 286, 286, 295, 295, 295, 305, 305, 305, 333, 354, 596, 596, 596, 600, 600, 600, 623, 656, 656, 656, 677, 677], "ζ = 1/4*": [51, 51, 89, 127, 127, 132, 132, 136, 143, 143, 151, 151, 155, 160, 160, 160, 163, 167, 168, 168, 170, 170, 175, 175, 176, 188, 188, 188, 190, 197, 197, 199, 203, 205, 205, 213, 216, 217, 217, 219, 222, 223, 223, 229, 229, 230, 230, 231, 236, 236, 238, 240, 240, 270, 270, 271, 275, 275, 280, 282, 285, 285, 288, 288, 293, 296, 296, 298, 306, 306, 335, 352, 596, 599, 599, 605, 608, 608, 622, 653, 653, 658, 673, 673], "ζ = 1/2": [91, 91, 99, 99, 131, 131, 132, 137, 137, 145, 150, 150, 159, 162, 163, 163, 167, 167, 170, 170, 171, 174, 174, 179, 182, 182, 186, 186, 187, 197, 200, 200, 207, 207, 210, 210, 210, 218, 219, 219, 220, 220, 225, 229, 229, 231, 231, 235, 236, 236, 238, 239, 239, 271, 271, 272, 274, 274, 281, 283, 283, 287, 287, 290, 290, 293, 298, 298, 307, 307, 338, 350, 596, 599, 599, 612, 619, 627, 627, 642, 642, 661, 669, 669]}}, "density_of_states": {"bin_width_cm-1": 40, "percent_of_modes": [0, 1, 4, 13, 20, 23, 8, 13, 2, 0, 0, 0, 0, 0, 2, 7, 6]}, "mean_frequency_cm-1": 272, "mean_frequency_by_element_cm-1": {"Nb": 195, "Cr": 236, "C": 610}, "debye_temperature_of_the_mean_frequency_K": 522, "widest_gap_cm-1": 242, "branch_groups": [{"branches": 70, "range_cm-1": [0, 310], "kinetic_energy_percent": {"Nb": 51, "Cr": 49}}, {"branches": 2, "range_cm-1": [333, 354], "kinetic_energy_percent": {"Cr": 99}}, {"branches": 12, "range_cm-1": [596, 677], "kinetic_energy_percent": {"C": 95}}], "zero_point_energy_meV_per_atom": 50.6, "vibrational_free_energy_meV_per_atom": {"50 K": 50, "100 K": 49, "200 K": 38, "298 K": 18, "600 K": -83, "1000 K": -275}, "vibrational_entropy_J_per_K_mol_atoms": {"50 K": 0.9, "100 K": 5.4, "200 K": 15.6, "298 K": 23.6, "600 K": 39.5, "1000 K": 51.9}, "isochoric_heat_capacity_J_per_K_mol_atoms": {"50 K": 2.9, "100 K": 10.7, "200 K": 18.3, "298 K": 21.2, "600 K": 23.8, "1000 K": 24.5}, "isochoric_specific_heat_at_298_K_J_per_g_K": 0.333, "mean_on_site_force_constant_N_per_m": {"Nb": 240, "Cr": 181, "C": 270}, "rms_displacement_along_one_axis_at_298_K_Å": {"Nb": 0.056, "Cr": 0.06, "C": 0.06}, "rms_displacement_along_one_axis_at_0_K_Å": {"Nb": 0.032, "Cr": 0.039, "C": 0.05}}, "ground_state": {"method": "r²SCAN", "program": "dft", "energy_above_hull_meV_per_atom": 139, "magnetic_order": "none"}, "notes_on_the_results": {"notes": ["The zone's boundary is listed only where a wave doubles the cell. The softest mode there has 79% of its kinetic energy on Nb and 18% on Cr, and moves the atoms mostly across the wavevector.", "It's calculated as a metal, without LO–TO splitting, so if the real crystal has a gap, the top of each band of modes may be too low."]}, "run_times": {"this_property": ["r²SCAN single point (28 atoms, 6×6×6 k-mesh): 59 s on 4 vCPUs (AMD EPYC).", "r²SCAN single point, 25 runs: from 1.9 min (28 atoms, 6×6×6 k-mesh) to 7.5 min (56 atoms, 108 k-points) on 16 vCPUs (AMD EPYC), summing to 2.1 h.", "phonopy, phonon spectrum and thermal properties from given force constants (28 atoms): 2 s on 4 vCPUs (AMD EPYC).", "phonopy, phonon density of states from given force constants (28 atoms): 2 s on 4 vCPUs (AMD EPYC).", "phonopy, phonon dispersion from given force constants (28 atoms): 2 s on 4 vCPUs (AMD EPYC).", "Together these used 33 vCPU-hours."]}}